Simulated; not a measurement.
{"formula": "Ba2BiO4", "space_group": "I4/mmm", "property": "orbital make-up of the electronic states", "method": {"name": "r²SCAN, with Löwdin's projections of the states", "program": "our DFT code", "known_error": "In our tests on 61 crystals, our DFT code and VASP agreed within 0.05 eV on a centre and 1 point on a share nine times in ten, but another choice of orbitals often changes a share by 10 to 60% of itself, and typically moves a centre by 0.1 eV, or by 0.3 for an early metal's d and 0.7 for a metal's p."}, "notes": ["Our DFT code projects the states on free atoms' orbitals, made orthogonal by Löwdin's method, and our own script averages over energy, so counts and shares are approximate.", "A shell's centre is the mean energy of the middle 80% of its filled states, over all its element's atoms, and its marks are the means around their 10% and 90% points. Its count includes its share of the bonds, so a formally empty shell has one too.", "What a shell has below the lowest energy that is counted, as in the 2s bands of N, O and F, is left out, so its count can be short.", "Energies are from the Fermi level, and states are counted down to −12 eV, or −17 for Ba 5p and Bi 6s. A shell may have gaps between its marks, so its centre is a mean and needn't be a level. Weight in a distant band can pull a mark far out, and the centre too.", "Densities of states are of both spins, and are converged to about 5%, except beside narrow peaks and in dips. Those at the Fermi level are averaged over about 0.1 eV, so beside a steep edge they take in its tail.", "The rest of the states lies in shells that aren't named, such as most elements' outer s, or in no orbital, as between the atoms. Most metals' empty p shells aren't projected on, so their neighbours' counts and shares take in part of that weight.", "The empty d shell of Ba is projected on for the shares, and not for the counts.", "The d shell of Ba is wide enough to take in part of the neighbours' states, so its weight at the Fermi level can be too high.", "These states are calculated without spin–orbit coupling, which would split Ba 5p and Bi 6p."], "caution": "The crystal's structure or ground state is in some doubt; see the notes after the results.", "structure": {"cell": {"a": 4.36, "c": 13.517}, "sites": [["Ba", "4e", 0, 0, 0.353], ["Bi", "2a", 0, 0, 0], ["O", "4c", 0, 0.5, 0], ["O", "4e", 0, 0, 0.1662]], "relaxed_in": "r²SCAN", "starting_structure": "a calculated one from the Open Quantum Materials Database"}, "values": {"filled_shells": {"Ba 5p": {"electrons_per_atom": 5.9, "centre_eV": -12.78, "lower_mark_eV": -13.0, "upper_mark_eV": -12.3}, "Bi 6s": {"electrons_per_atom": 1.4, "centre_eV": -9.22, "lower_mark_eV": -11.9, "upper_mark_eV": -1.1}, "Bi 6p": {"electrons_per_atom": 1.2, "centre_eV": -5.21, "lower_mark_eV": -7.1, "upper_mark_eV": -3.4}, "O 2p": {"electrons_per_atom": 5.1, "centre_eV": -3.25, "lower_mark_eV": -5.4, "upper_mark_eV": -2.3}}, "states_at_the_fermi_level_per_eV_per_atom": 0.11, "mean_states_per_eV_per_atom_in_ranges_from_the_fermi_level": {"−1.5 to 0 eV": 0.095, "−0.3 to 0 eV": 0.1, "0 to 0.3 eV": 0.12, "0 to 1.5 eV": 0.089}, "shares_at_the_fermi_level_percent": {"O 2p": 59, "Bi 6s": 25, "Bi 6p": 6, "Ba 5d": 4, "the rest": 6}, "states_at_the_fermi_level_per_eV_per_atom_of_its_element": {"Ba 5d": 0.014, "Bi 6s": 0.19, "Bi 6p": 0.042, "O 2p": 0.11}}, "ground_state": {"method": "r²SCAN", "program": "our DFT code", "energy_above_hull_meV_per_atom": 8, "magnetic_order": "none"}, "notes_on_the_results": {"notes": ["Within 1.5 eV of the Fermi level the density of states, per eV and atom and averaged over about 0.1 eV, is highest (0.17) at +0.45 eV. It stays above half of that from −1.18 to +0.72 eV. Unaveraged, it is under 0.002, as in a gap or a very light band, from about −2.05 to −1.45 eV.", "The remaining notes are on the crystal's structure and ground state.", "The crystal lies 8 meV per atom above another structure of this formula, one built by analogy with a form of Sr₂IrO₄, in space group P1.", "By the formula's charges, its Bi has a partly filled s shell, so in the real crystal those ions may split into two valences and open a gap. In our tests BaBiO₃, SrBiO₃ and BiO₂ were metals with one Bi site, but had gaps in lower forms with two."]}, "run_times": {"this_property": ["Our DFT code, r²SCAN single point with density of states, 2 runs (7 atoms, 9×9×9 k-mesh, 16×16×16 k-mesh for the density of states): 16 to 21 s each on 16 vCPUs (AMD EPYC).", "Of these, the runs added for the analysis of the shells (methods run: r²SCAN) used 4.3 vCPU-minutes.", "Of these, the runs added for the analysis of the Fermi level (methods run: r²SCAN) used 5.6 vCPU-minutes.", "A calculation may also rest on runs that weren't added for it."]}}